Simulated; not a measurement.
{"material": "amorphous SiO₂/largely crystalline HfO₂ with an oxide layer of 75% Sc and 25% Ga", "family": "dipole layers between amorphous silica and largely crystalline hafnia", "design": {"dopant": "Ga", "codopant": "Sc", "share": 75}, "added_cations_1e14_per_cm2": {"Ga": 1.81, "Sc": 5.44}, "method": "Learned potentials made this structure. NEP89 quenched the two films, and PET-MAD relaxed them, and then, with every mass set to 25 u, melted the middle of the stack at 5000 K, held it at 3200 K for 4.5 ps, cooled it to 1400 K in 9 ps and then to 100 K, and relaxed it. r²SCAN at 500 eV (PAW, Γ point, dipole correction) then relaxed it for up to 12 steps, towards 0.12 eV/Å. Atoms tagged 0 stayed where the potentials put them, and those tagged 2 moved as one body. The undoped stacks' and crystalline oxides' values were calculated beforehand in the DFT code, with the same PAW files. A threshold shift is the vacuum step of a blank, which is the same stack with a layer of HfO₂, less this stack's.", "check_against_measurements": "This method missed its check: for six elements, differences between mean shifts were 0.32 V off, where 0.25 was allowed and predicting no change gives 0.44. That supports a large change's direction, and not its size. The other quantities are unchecked. No measured shift was compared for Ga. Measured with Sc alone, in other stacks: −0.05 V for a whole film of its oxide, with fixed charge taken out (Adachi et al., ECS Transactions 11(4), 157, 2007).", "limits": "There is no silicon channel, gate metal or fixed charge, and the layer was put at the interface by hand. The potentials have no explicit long-range electrostatics. PET-MAD's energies favour large dipoles more than r²SCAN's do, so it probably exaggerates differences between layers. The slab's free faces can set its gap. The melt's height is fixed by an assumed volume for each oxide, which the added thickness mostly repeats.", "note": "This is one small glass. Its step scatters from glass to glass by 0.6 to 1.2 V, depending on the layer, so only the mean of many is a prediction. A state's shares are as the DFT code divides it among the atoms, and another division would give other shares.", "zero_of_the_shifts": "The blank only adds HfO₂ to HfO₂, which should shift nothing, yet its vacuum step lies 0.26 ± 0.05 V from that of the stack with no layer, for an unknown cause. So the zero of these shifts is unsure by about that much, and those from the blank were mostly more negative than the measured ones. This layer's mean shift is negative from the blank and positive from the stack with no layer, so the calculation doesn't show which way it moves a threshold.", "threshold_shift_of_all_cells_V": {"mean": -0.206, "standard_error": 0.065, "cells": 125, "mean_from_the_stack_with_no_layer": 0.062}, "r2SCAN": {"vacuum_step_hafnia_less_silica_eV": -1.139, "slab_gap_eV": 4.279, "highest_filled_state_shares": {"Si": 0.02, "O": 0.94, "Hf": 0.01, "Ga": 0.01, "Sc": 0.02}, "lowest_empty_state_shares": {"Si": 0.02, "O": 0.27, "Hf": 0.05, "Ga": 0.01, "Sc": 0.65}, "threshold_shift_V": -0.778, "largest_force_left_eV_per_angstrom": 0.117, "dopants": {"Ga": {"effective_coordination_number": 4.54, "oxygen_bond_angstrom": 1.92, "share_of_its_oxygens_on_Si": 0.2, "share_of_its_oxygens_on_Hf": 0.8}, "Sc": {"effective_coordination_number": 4.13, "oxygen_bond_angstrom": 2.06, "share_of_its_oxygens_on_Si": 0.67, "share_of_its_oxygens_on_Hf": 0.43}}, "Si_O_Si_bridges": 38, "oxygens_on_one_Si": 20, "O_O_bonds": 0}, "structure_from_the_learned_potentials": {"cell_angstrom": [10.5, 10.5, 29.0], "elements": "Si Si O O Si O Si O O O O O Si O O O Si O O O O Si O O Si O O O O O Si O O O O O O Si O O Si O O O Si O O O O O O Si O Si O O O Si O Si Si O Si Si Si Si Si O Si O Si O O O O Hf O Hf O O Hf O O Hf Hf Hf O Hf Hf O Hf O O O O O O O O Hf Hf O O O Hf Hf O Hf O O O O O Hf O O Hf Hf O O O Hf O O O O O Hf O O O Hf Hf O O O O Hf Hf Hf O O O O O O O Ga Sc Sc O O Sc Sc Ga O O O O Sc O Sc O O", "tags": "11101100101010010100111100111001100011101110011100100000011110100000011022212222111112112111122221212221221222112112221111211121112221221121212111111111111111111111", "positions_angstrom": [[7.578, 8.869, 15.442], [8.939, 8.408, 11.529], [9.533, 7.551, 10.227], [8.092, 8.083, 7.927], [0.25, 2.996, 9.243], [5.35, 1.811, 15.368], [3.524, 4.917, 7.953], [3.116, 3.634, 7.008], [1.434, 10.177, 10.43], [4.098, 6.416, 5.461], [4.492, 3.172, 11.735], [0.769, 2.7, 6.032], [0.657, 10.386, 11.875], [2.774, 8.664, 6.431], [2.64, 6.227, 7.594], [7.636, 1.036, 9.784], [5.498, 5.743, 6.093], [0.416, 4.401, 10.054], [1.29, 6.825, 5.505], [4.812, 10.078, 6.025], [3.205, 8.261, 10.322], [4.486, 4.617, 10.809], [9.494, 7.474, 12.785], [3.764, 0.428, 10.904], [6.309, 0.128, 6.219], [5.06, 5.32, 7.6], [1.711, 8.733, 15.93], [3.942, 5.86, 11.65], [3.537, 4.466, 9.508], [6.863, 2.955, 7.662], [2.055, 2.389, 6.988], [5.314, 2.058, 9.638], [1.675, 6.804, 12.068], [10.346, 6.828, 7.846], [1.585, 2.335, 8.546], [8.13, 5.674, 8.94], [8.415, 2.111, 12.258], [6.888, 8.207, 18.217], [5.743, 0.898, 12.301], [6.619, 6.899, 6.037], [8.541, 2.018, 10.672], [10.101, 1.902, 10.244], [8.362, 5.42, 11.627], [3.594, 10.123, 8.46], [2.75, 7.057, 6.2], [7.937, 3.394, 10.064], [6.004, 5.026, 10.461], [4.032, 7.198, 15.714], [6.418, 1.572, 5.46], [9.166, 7.465, 5.605], [9.596, 9.88, 11.574], [3.431, 10.082, 6.854], [10.021, 4.987, 6.095], [7.791, 7.989, 6.32], [2.642, 0.963, 6.49], [6.151, 4.342, 5.486], [6.517, 0.387, 7.804], [3.196, 7.335, 11.713], [0.627, 0.894, 15.508], [2.967, 9.85, 9.974], [4.865, 1.591, 11.142], [9.66, 3.036, 8.015], [7.597, 4.919, 10.274], [9.029, 7.041, 8.766], [10.364, 6.546, 6.235], [6.956, 3.012, 6.029], [6.589, 1.735, 8.69], [8.534, 3.008, 5.633], [9.867, 3.431, 6.44], [7.325, 8.385, 11.579], [2.502, 7.316, 16.18], [7.341, 9.453, 5.766], [6.019, 7.434, 23.534], [8.411, 9.182, 21.527], [3.211, 0.433, 23.482], [5.795, 3.715, 18.215], [5.69, 2.183, 21.723], [9.828, 0.43, 22.012], [6.018, 0.434, 23.534], [3.162, 9.184, 21.525], [1.57, 4.514, 14.686], [10.135, 10.137, 17.468], [4.134, 7.412, 19.872], [3.08, 2.329, 19.383], [8.834, 4.241, 16.049], [7.162, 9.182, 23.112], [9.793, 7.3, 19.872], [8.403, 2.204, 19.399], [4.577, 7.433, 22.008], [1.508, 1.755, 18.26], [1.589, 0.027, 17.018], [1.542, 6.47, 15.081], [7.068, 7.741, 16.571], [5.69, 5.682, 21.722], [3.161, 2.184, 21.525], [0.769, 0.43, 23.538], [3.161, 5.686, 21.525], [7.276, 3.979, 19.522], [8.459, 3.934, 23.486], [8.578, 5.676, 19.398], [1.914, 5.68, 23.112], [6.018, 3.934, 23.536], [0.439, 9.182, 21.724], [4.325, 2.354, 17.815], [7.164, 5.682, 23.113], [1.914, 2.181, 23.112], [6.752, 1.72, 18.257], [7.163, 2.182, 23.113], [0.769, 3.931, 23.54], [3.21, 3.933, 23.48], [2.363, 6.812, 17.72], [9.297, 2.365, 17.521], [8.411, 2.184, 21.528], [3.309, 5.703, 19.126], [8.771, 5.673, 14.74], [3.211, 7.434, 23.483], [9.826, 7.431, 22.013], [4.578, 3.934, 22.008], [4.122, 0.544, 19.898], [9.791, 3.75, 19.788], [6.956, 6.767, 18.939], [3.62, 9.25, 19.212], [0.439, 5.681, 21.726], [4.671, 5.337, 17.662], [9.02, 2.494, 14.855], [9.419, 5.23, 17.68], [0.438, 2.181, 21.727], [5.42, 0.734, 16.995], [1.968, 4.152, 19.016], [1.622, 9.39, 18.883], [0.77, 7.431, 23.537], [1.915, 9.18, 23.111], [9.827, 3.931, 22.013], [3.6, 10.316, 17.297], [8.46, 7.433, 23.487], [8.46, 0.432, 23.485], [9.6, 0.594, 19.94], [9.995, 9.253, 19.266], [4.578, 0.434, 22.009], [9.268, 0.802, 16.045], [5.689, 9.184, 21.722], [4.41, 3.95, 19.858], [8.411, 5.685, 21.527], [6.882, 4.353, 16.624], [3.378, 3.886, 14.566], [0.348, 4.158, 13.125], [5.553, 9.131, 18.237], [9.93, 2.459, 13.184], [5.121, 3.257, 14.042], [0.389, 8.213, 14.234], [4.19, 8.243, 12.637], [6.038, 5.165, 14.131], [5.815, 9.308, 12.571], [0.109, 5.634, 11.575], [0.46, 3.442, 18.122], [0.586, 3.894, 16.244], [0.706, 1.327, 12.59], [8.141, 9.104, 18.567], [1.213, 9.356, 13.002], [7.615, 6.318, 13.323], [7.173, 10.354, 16.016], [5.619, 6.088, 15.935], [9.159, 9.168, 15.13], [6.792, 8.292, 14.146]]}, "structure_after_r2SCAN": {"cell_angstrom": [10.5, 10.5, 29.0], "elements": "Si Si O O Si O Si O O O O O Si O O O Si O O O O Si O O Si O O O O O Si O O O O O O Si O O Si O O O Si O O O O O O Si O Si O O O Si O Si Si O Si Si Si Si Si O Si O Si O O O O Hf O Hf O O Hf O O Hf Hf Hf O Hf Hf O Hf O O O O O O O O Hf Hf O O O Hf Hf O Hf O O O O O Hf O O Hf Hf O O O Hf O O O O O Hf O O O Hf Hf O O O O Hf Hf Hf O O O O O O O Ga Sc Sc O O Sc Sc Ga O O O O Sc O Sc O O", "tags": "11101100101010010100111100111001100011101110011100100000011110100000011022212222111112112111122221212221221222112112221111211121112221221121212111111111111111111111", "positions_angstrom": [[7.866, 9.095, 15.291], [9.028, 8.524, 11.442], [9.597, 7.606, 10.173], [8.092, 8.083, 7.927], [0.262, 3.031, 9.225], [5.683, 2.044, 15.243], [3.524, 4.917, 7.953], [3.116, 3.634, 7.008], [1.452, 10.29, 10.29], [4.098, 6.416, 5.461], [4.556, 3.211, 11.706], [0.769, 2.7, 6.032], [0.724, 10.515, 11.753], [2.774, 8.664, 6.431], [2.64, 6.227, 7.594], [7.642, 1.059, 9.789], [5.498, 5.743, 6.093], [0.438, 4.456, 9.992], [1.29, 6.825, 5.505], [4.812, 10.078, 6.025], [3.164, 8.295, 10.357], [4.514, 4.659, 10.802], [9.617, 7.619, 12.679], [3.797, 0.433, 10.923], [6.309, 0.128, 6.219], [5.06, 5.32, 7.6], [1.988, 8.961, 15.751], [3.919, 5.877, 11.645], [3.562, 4.481, 9.508], [6.863, 2.955, 7.662], [2.055, 2.389, 6.988], [5.295, 2.06, 9.602], [1.74, 6.878, 12.226], [10.346, 6.828, 7.846], [1.585, 2.335, 8.546], [8.13, 5.674, 8.94], [8.506, 2.146, 12.275], [7.238, 8.472, 18.065], [5.836, 0.942, 12.227], [6.619, 6.899, 6.037], [8.544, 2.043, 10.684], [10.094, 1.961, 10.228], [8.46, 5.472, 11.586], [3.594, 10.123, 8.46], [2.75, 7.057, 6.2], [7.883, 3.409, 10.108], [6.028, 5.12, 10.501], [4.321, 7.462, 15.568], [6.418, 1.572, 5.46], [9.166, 7.465, 5.605], [9.658, 10.004, 11.466], [3.431, 10.082, 6.854], [10.021, 4.987, 6.095], [7.791, 7.989, 6.32], [2.642, 0.963, 6.49], [6.151, 4.342, 5.486], [6.517, 0.387, 7.804], [3.248, 7.388, 11.749], [0.91, 1.12, 15.312], [2.986, 9.881, 9.966], [4.888, 1.619, 11.121], [9.66, 3.036, 8.015], [7.616, 4.95, 10.292], [9.029, 7.041, 8.766], [10.364, 6.546, 6.235], [6.956, 3.012, 6.029], [6.589, 1.735, 8.69], [8.534, 3.008, 5.633], [9.867, 3.431, 6.44], [7.415, 8.456, 11.481], [2.793, 7.563, 16.046], [7.341, 9.453, 5.766], [6.394, 7.71, 23.346], [8.786, 9.459, 21.338], [3.586, 0.709, 23.293], [6.155, 3.974, 18.064], [6.065, 2.46, 21.534], [10.203, 0.706, 21.824], [6.393, 0.71, 23.346], [3.537, 9.46, 21.336], [1.83, 4.746, 14.461], [10.473, 10.411, 17.301], [4.507, 7.686, 19.694], [3.43, 2.595, 19.191], [9.144, 4.486, 15.911], [7.538, 9.459, 22.923], [10.161, 7.565, 19.689], [8.768, 2.471, 19.227], [4.952, 7.71, 21.819], [1.868, 2.029, 18.047], [1.916, 0.28, 16.807], [1.83, 6.657, 15.02], [7.381, 7.978, 16.436], [6.065, 5.959, 21.534], [3.536, 2.46, 21.336], [1.144, 0.706, 23.349], [3.536, 5.963, 21.337], [7.653, 4.25, 19.341], [8.834, 4.21, 23.298], [8.949, 5.95, 19.22], [2.29, 5.956, 22.924], [6.394, 4.21, 23.347], [0.814, 9.458, 21.536], [4.686, 2.617, 17.65], [7.539, 5.959, 22.924], [2.289, 2.457, 22.924], [7.117, 1.975, 18.102], [7.538, 2.458, 22.924], [1.144, 4.207, 23.352], [3.585, 4.209, 23.292], [2.703, 7.112, 17.607], [9.649, 2.628, 17.359], [8.786, 2.46, 21.339], [3.664, 5.978, 18.974], [9.052, 5.919, 14.612], [3.586, 7.71, 23.295], [10.202, 7.707, 21.824], [4.953, 4.21, 21.82], [4.484, 0.811, 19.699], [10.166, 4.019, 19.618], [7.319, 7.037, 18.799], [3.954, 9.513, 19.032], [0.814, 5.957, 21.537], [5.011, 5.596, 17.51], [9.259, 2.736, 14.748], [9.801, 5.482, 17.511], [0.813, 2.458, 21.539], [5.76, 0.974, 16.876], [2.329, 4.42, 18.823], [1.964, 9.668, 18.7], [1.146, 7.707, 23.349], [2.291, 9.456, 22.923], [10.202, 4.207, 21.825], [3.931, 10.564, 17.106], [8.835, 7.71, 23.298], [8.835, 0.708, 23.296], [9.973, 0.866, 19.757], [10.357, 9.524, 19.092], [4.953, 0.711, 21.821], [9.571, 1.028, 15.899], [6.064, 9.46, 21.533], [4.764, 4.212, 19.684], [8.786, 5.961, 21.339], [7.213, 4.619, 16.472], [3.604, 4.052, 14.446], [0.505, 4.295, 12.976], [5.913, 9.408, 18.086], [10.09, 2.617, 13.062], [5.363, 3.452, 13.944], [0.616, 8.292, 14.091], [4.318, 8.266, 12.603], [6.257, 5.365, 14.031], [5.916, 9.377, 12.497], [0.173, 5.724, 11.502], [0.815, 3.721, 17.932], [0.918, 4.121, 16.037], [0.825, 1.458, 12.447], [8.504, 9.36, 18.385], [1.342, 9.485, 12.836], [7.794, 6.493, 13.24], [7.484, 10.585, 15.856], [5.902, 6.351, 15.818], [9.445, 9.34, 14.973], [7.012, 8.49, 14.046]]}, "run_times": ["melt and quench of 2 cells with the learned potential PET-MAD, 64 runs (164 atoms): 4,152 to 5,146 s each on 4 vCPUs (AMD EPYC).", "r²SCAN relaxation, 127 runs (164 atoms): 97 to 1,127 s each on 16 vCPUs (AMD EPYC, Intel Xeon).", "HSE06 single point, 4 runs (164 atoms): 407 to 981 s each on 16 vCPUs (AMD EPYC, Intel Xeon)."]}